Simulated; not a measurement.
{"material": "amorphous SiO₂/largely crystalline HfO₂ with an oxide layer of 75% Ta and 25% Ba", "family": "dipole layers between amorphous silica and largely crystalline hafnia", "design": {"dopant": "Ta", "codopant": "Ba", "share": 25}, "added_cations_1e14_per_cm2": {"Ba": 1.81, "Ta": 5.44}, "method": "Learned potentials made this structure. NEP89 quenched the two films, and PET-MAD relaxed them, and then, with every mass set to 25 u, melted the middle of the stack at 5000 K, held it at 3200 K for 4.5 ps, cooled it to 1400 K in 9 ps and then to 100 K, and relaxed it. r²SCAN at 500 eV (PAW, Γ point, dipole correction) then relaxed it for up to 12 steps, towards 0.12 eV/Å. Atoms tagged 0 stayed where the potentials put them, and those tagged 2 moved as one body. The undoped stacks' and crystalline oxides' values were calculated beforehand in the DFT code, with the same PAW files. A threshold shift is the vacuum step of a blank, which is the same stack with a layer of HfO₂, less this stack's.", "check_against_measurements": "This method missed its check: for six elements, differences between mean shifts were 0.32 V off, where 0.25 was allowed and predicting no change gives 0.44. That supports a large change's direction, and not its size. The other quantities are unchecked. No measured shift was compared for Ba.", "limits": "There is no silicon channel, gate metal or fixed charge, and the layer was put at the interface by hand. The potentials have no explicit long-range electrostatics. PET-MAD's energies favour large dipoles more than r²SCAN's do, so it probably exaggerates differences between layers. The slab's free faces can set its gap. The melt's height is fixed by an assumed volume for each oxide, which the added thickness mostly repeats.", "note": "This is one small glass. Its step scatters from glass to glass by 0.6 to 1.2 V, depending on the layer, so only the mean of many is a prediction. A state's shares are as the DFT code divides it among the atoms, and another division would give other shares.", "zero_of_the_shifts": "The blank only adds HfO₂ to HfO₂, which should shift nothing, yet its vacuum step lies 0.26 ± 0.05 V from that of the stack with no layer, for an unknown cause. So the zero of these shifts is unsure by about that much, and those from the blank were mostly more negative than the measured ones.", "threshold_shift_of_all_cells_V": {"mean": -0.51, "standard_error": 0.082, "cells": 127, "mean_from_the_stack_with_no_layer": -0.246}, "r2SCAN": {"vacuum_step_hafnia_less_silica_eV": -0.795, "slab_gap_eV": 3.887, "highest_filled_state_shares": {"O": 0.94, "Si": 0.0, "Hf": 0.06, "Ta": 0.0, "Ba": 0.0}, "lowest_empty_state_shares": {"O": 0.35, "Si": 0.0, "Hf": 0.1, "Ta": 0.54, "Ba": 0.0}, "threshold_shift_V": -0.211, "largest_force_left_eV_per_angstrom": 0.113, "dopants": {"Ba": {"effective_coordination_number": 5.68, "oxygen_bond_angstrom": 2.704, "share_of_its_oxygens_on_Si": 0.83, "share_of_its_oxygens_on_Hf": 0.08}, "Ta": {"effective_coordination_number": 5.06, "oxygen_bond_angstrom": 1.929, "share_of_its_oxygens_on_Si": 0.25, "share_of_its_oxygens_on_Hf": 0.57}}, "Si_O_Si_bridges": 43, "oxygens_on_one_Si": 10, "O_O_bonds": 0}, "structure_from_the_learned_potentials": {"cell_angstrom": [10.5, 10.5, 30.0], "elements": "O Si O Si O O O O O O Si O Si O O O O Si O Si O O O Si O O Si O O O O Si Si Si O O Si O Si O O O O O O O Si Si Si O Si O Si Si O Si O O O O Si O Si Si O O O O O O Si O O Hf O O Hf Hf Hf Hf O Hf O O Hf O Hf Hf Hf Hf O Hf O O O Hf O O Hf Hf O O O O O O O O O O O Hf Hf O O O O O Hf O Hf Hf O Hf Hf O O O Hf O O O O O O O Hf O O O O O O O O O Ta O O O O O Ta Ta O Ta O Ta Ba O O O O O O Ba O O Ta", "tags": "0111001110100100101001000110011000001110001100011101000001111011111110112112122221121222211112211221122221221212112122212112111222211211111212111111111111111111111111111", "positions_angstrom": [[3.092, 1.121, 7.751], [0.489, 9.96, 13.217], [3.479, 6.268, 10.628], [5.404, 9.483, 12.132], [2.183, 6.984, 5.96], [3.866, 6.94, 8.0], [1.54, 2.297, 9.572], [10.347, 6.619, 10.871], [2.75, 1.354, 11.752], [9.058, 6.115, 8.669], [2.698, 10.354, 11.201], [5.565, 9.463, 7.592], [1.804, 0.98, 8.716], [9.645, 3.247, 10.522], [3.583, 2.873, 5.937], [0.832, 9.074, 6.598], [8.176, 1.171, 10.494], [8.568, 6.41, 7.159], [2.03, 10.259, 9.735], [7.041, 9.083, 8.154], [3.903, 4.361, 8.234], [0.418, 8.664, 14.195], [1.005, 6.893, 8.271], [4.42, 4.039, 6.72], [9.868, 6.897, 6.269], [5.237, 7.864, 12.24], [6.327, 0.82, 14.153], [9.535, 0.22, 5.59], [8.294, 2.97, 8.219], [9.582, 10.317, 12.42], [4.224, 9.83, 11.073], [8.001, 0.454, 6.123], [0.483, 0.132, 6.325], [3.167, 1.306, 6.146], [6.786, 10.088, 5.385], [8.024, 4.979, 6.536], [2.904, 2.888, 12.168], [6.982, 3.474, 10.617], [5.596, 4.27, 10.909], [7.524, 7.674, 7.4], [7.779, 2.079, 5.944], [0.487, 0.898, 7.772], [7.061, 8.792, 9.68], [1.169, 8.374, 16.905], [7.997, 10.326, 7.652], [5.934, 3.531, 6.926], [3.774, 6.914, 6.356], [8.243, 2.694, 9.874], [0.733, 3.479, 10.248], [1.687, 9.554, 12.188], [7.532, 3.424, 6.868], [5.662, 5.413, 12.086], [3.947, 5.738, 9.107], [5.308, 9.598, 5.996], [4.627, 8.132, 5.644], [0.841, 7.464, 6.747], [4.285, 0.281, 5.578], [5.504, 5.297, 9.629], [5.122, 10.49, 13.378], [7.036, 9.658, 11.945], [8.111, 0.407, 11.945], [4.343, 5.45, 5.892], [0.074, 6.163, 9.371], [4.371, 6.475, 12.067], [7.436, 1.387, 13.057], [0.971, 0.697, 14.158], [1.579, 3.749, 11.629], [0.845, 4.73, 9.279], [7.076, 10.185, 15.023], [1.712, 0.873, 5.513], [0.017, 8.454, 15.798], [0.823, 1.61, 17.046], [3.747, 3.175, 22.608], [5.444, 8.276, 17.621], [5.904, 3.161, 17.688], [8.948, 8.421, 24.563], [1.631, 8.201, 18.843], [10.245, 3.17, 24.191], [2.333, 8.422, 23.09], [4.997, 3.17, 24.193], [6.468, 10.17, 22.801], [6.662, 1.563, 18.98], [5.137, 8.71, 20.927], [8.997, 6.669, 22.605], [9.08, 10.113, 20.492], [8.948, 1.423, 24.563], [10.244, 6.67, 24.191], [10.246, 10.169, 24.192], [7.582, 1.42, 23.087], [9.596, 2.958, 17.063], [2.492, 8.321, 20.941], [4.08, 3.121, 20.552], [7.841, 4.949, 20.899], [8.997, 10.169, 22.606], [3.699, 8.423, 24.566], [6.523, 4.875, 19.227], [5.743, 2.014, 15.013], [3.698, 4.927, 24.567], [2.332, 4.923, 23.091], [4.22, 7.03, 20.448], [2.483, 4.735, 21.052], [0.889, 4.92, 24.613], [3.698, 1.424, 24.565], [8.948, 4.922, 24.564], [1.22, 6.672, 22.802], [8.986, 4.69, 16.473], [8.998, 3.171, 22.605], [6.141, 8.42, 24.611], [10.384, 8.644, 19.97], [6.47, 3.17, 22.802], [4.895, 4.563, 14.698], [4.996, 10.17, 24.192], [1.476, 1.636, 19.109], [8.058, 8.381, 20.953], [6.14, 1.42, 24.614], [8.264, 6.167, 18.793], [1.219, 3.171, 22.804], [1.219, 10.172, 22.803], [7.583, 4.92, 23.087], [7.835, 1.402, 20.902], [2.332, 1.422, 23.091], [9.312, 6.761, 20.441], [0.332, 6.468, 18.953], [7.582, 8.421, 23.088], [3.742, 10.044, 20.441], [6.047, 3.102, 20.153], [6.038, 10.326, 17.617], [3.747, 10.172, 22.607], [4.996, 6.67, 24.191], [6.468, 6.67, 22.8], [3.748, 6.673, 22.607], [10.431, 4.919, 20.806], [8.215, 1.612, 16.627], [0.89, 8.421, 24.615], [8.262, 0.088, 18.738], [2.622, 1.5, 20.957], [9.249, 3.204, 20.501], [4.827, 1.104, 19.748], [10.361, 1.41, 20.289], [0.89, 1.42, 24.615], [0.224, 3.494, 18.769], [6.14, 4.919, 24.613], [5.707, 6.818, 18.978], [3.814, 8.651, 18.749], [3.394, 6.309, 13.309], [2.708, 3.321, 19.012], [4.821, 3.33, 16.135], [2.007, 10.265, 19.077], [6.546, 5.805, 16.715], [2.677, 2.95, 13.763], [1.955, 6.038, 15.469], [3.866, 4.841, 16.912], [8.239, 6.362, 16.904], [7.879, 10.219, 16.759], [3.28, 2.209, 16.229], [3.746, 6.022, 15.406], [7.532, 8.277, 17.119], [1.469, 4.952, 19.495], [7.748, 7.01, 10.992], [4.9, 5.078, 20.486], [9.628, 9.744, 16.198], [9.554, 7.155, 15.651], [4.468, 7.667, 16.021], [2.732, 6.372, 19.047], [0.311, 3.356, 15.262], [0.678, 5.804, 13.438], [4.281, 3.398, 11.383], [8.204, 3.164, 18.788], [1.622, 2.09, 15.269]]}, "structure_after_r2SCAN": {"cell_angstrom": [10.5, 10.5, 30.0], "elements": "O Si O Si O O O O O O Si O Si O O O O Si O Si O O O Si O O Si O O O O Si Si Si O O Si O Si O O O O O O O Si Si Si O Si O Si Si O Si O O O O Si O Si Si O O O O O O Si O O Hf O O Hf Hf Hf Hf O Hf O O Hf O Hf Hf Hf Hf O Hf O O O Hf O O Hf Hf O O O O O O O O O O O Hf Hf O O O O O Hf O Hf Hf O Hf Hf O O O Hf O O O O O O O Hf O O O O O O O O O Ta O O O O O Ta Ta O Ta O Ta Ba O O O O O O Ba O O Ta", "tags": "0111001110100100101001000110011000001110001100011101000001111011111110112112122221121222211112211221122221221212112122212112111222211211111212111111111111111111111111111", "positions_angstrom": [[3.092, 1.121, 7.751], [0.67, 9.975, 13.081], [3.501, 6.289, 10.614], [5.558, 9.543, 11.962], [2.183, 6.984, 5.96], [3.866, 6.94, 8.0], [1.51, 2.276, 9.576], [10.389, 6.568, 10.865], [2.884, 1.376, 11.624], [9.058, 6.115, 8.669], [2.86, 10.367, 11.094], [5.565, 9.463, 7.592], [1.804, 0.98, 8.716], [9.666, 3.298, 10.532], [3.583, 2.873, 5.937], [0.832, 9.074, 6.598], [8.252, 1.189, 10.423], [8.568, 6.41, 7.159], [2.08, 10.242, 9.686], [7.041, 9.083, 8.154], [3.903, 4.361, 8.234], [0.551, 8.663, 14.021], [1.005, 6.893, 8.271], [4.42, 4.039, 6.72], [9.868, 6.897, 6.269], [5.316, 7.938, 12.145], [6.434, 0.894, 14.004], [9.535, 0.22, 5.59], [8.294, 2.97, 8.219], [9.774, 10.362, 12.275], [4.389, 9.884, 10.88], [8.001, 0.454, 6.123], [0.483, 0.132, 6.325], [3.167, 1.306, 6.146], [6.786, 10.088, 5.385], [8.024, 4.979, 6.536], [2.987, 2.903, 12.075], [7.029, 3.516, 10.605], [5.648, 4.33, 10.862], [7.524, 7.674, 7.4], [7.779, 2.079, 5.944], [0.487, 0.898, 7.772], [6.996, 8.767, 9.676], [1.228, 8.445, 16.723], [7.997, 10.326, 7.652], [5.934, 3.531, 6.926], [3.774, 6.914, 6.356], [8.28, 2.729, 9.866], [0.752, 3.494, 10.232], [1.905, 9.551, 12.117], [7.532, 3.424, 6.868], [5.709, 5.482, 12.031], [3.947, 5.738, 9.107], [5.308, 9.598, 5.996], [4.627, 8.132, 5.644], [0.841, 7.464, 6.747], [4.285, 0.281, 5.578], [5.531, 5.339, 9.579], [5.253, 10.613, 13.153], [7.217, 9.667, 11.905], [8.274, 0.429, 11.876], [4.343, 5.45, 5.892], [0.081, 6.14, 9.353], [4.428, 6.556, 12.018], [7.626, 1.426, 12.982], [1.122, 0.701, 14.041], [1.644, 3.764, 11.577], [0.856, 4.713, 9.219], [7.092, 10.237, 14.913], [1.712, 0.873, 5.513], [0.094, 8.519, 15.606], [0.893, 1.687, 16.905], [3.852, 3.279, 22.412], [5.516, 8.438, 17.481], [6.021, 3.216, 17.521], [9.052, 8.525, 24.366], [1.704, 8.303, 18.668], [10.349, 3.274, 23.995], [2.438, 8.527, 22.894], [5.101, 3.275, 23.996], [6.573, 10.275, 22.604], [6.754, 1.649, 18.822], [5.242, 8.813, 20.652], [9.101, 6.774, 22.409], [9.188, 10.211, 20.31], [9.052, 1.527, 24.366], [10.349, 6.774, 23.994], [10.35, 10.274, 23.995], [7.686, 1.524, 22.891], [9.688, 3.039, 16.899], [2.591, 8.423, 20.747], [4.17, 3.229, 20.359], [7.941, 5.042, 20.699], [9.101, 10.273, 22.409], [3.803, 8.527, 24.37], [6.602, 4.948, 19.025], [5.837, 2.11, 14.827], [3.803, 5.031, 24.37], [2.437, 5.028, 22.895], [4.304, 7.118, 20.242], [2.584, 4.86, 20.854], [0.993, 5.025, 24.417], [3.803, 1.528, 24.369], [9.053, 5.026, 24.367], [1.324, 6.776, 22.606], [9.244, 4.826, 16.353], [9.103, 3.275, 22.408], [6.246, 8.524, 24.414], [10.478, 8.748, 19.798], [6.574, 3.274, 22.606], [4.879, 4.618, 14.538], [5.1, 10.274, 23.996], [1.566, 1.739, 18.96], [8.151, 8.481, 20.751], [6.245, 1.524, 24.417], [8.322, 6.242, 18.602], [1.324, 3.275, 22.607], [1.324, 10.277, 22.606], [7.687, 5.024, 22.891], [7.925, 1.497, 20.705], [2.436, 1.526, 22.895], [9.38, 6.857, 20.247], [0.396, 6.572, 18.769], [7.686, 8.525, 22.891], [3.823, 10.148, 20.246], [6.148, 3.202, 19.982], [6.148, 10.453, 17.492], [3.852, 10.276, 22.411], [5.1, 6.774, 23.995], [6.573, 6.774, 22.604], [3.852, 6.778, 22.41], [10.528, 5.024, 20.628], [8.321, 1.697, 16.402], [0.995, 8.525, 24.418], [8.403, 0.189, 18.537], [2.709, 1.613, 20.765], [9.341, 3.31, 20.316], [4.901, 1.226, 19.571], [10.456, 1.506, 20.13], [0.995, 1.524, 24.419], [0.308, 3.58, 18.613], [6.245, 5.024, 24.417], [5.77, 6.891, 18.725], [3.86, 8.764, 18.541], [3.459, 6.442, 13.268], [2.793, 3.436, 18.824], [4.911, 3.392, 15.987], [2.08, 10.369, 18.897], [6.717, 5.772, 16.39], [2.798, 2.96, 13.667], [2.068, 6.014, 15.47], [4.113, 4.958, 16.843], [8.332, 6.448, 16.709], [7.995, 10.31, 16.599], [3.36, 2.312, 16.149], [3.855, 6.105, 15.331], [7.613, 8.354, 16.955], [1.548, 5.057, 19.314], [7.839, 7.051, 11.051], [4.996, 5.175, 20.282], [9.709, 9.826, 15.951], [9.609, 7.24, 15.417], [4.6, 7.771, 15.878], [2.806, 6.482, 18.857], [0.39, 3.359, 15.049], [0.745, 5.757, 13.445], [4.339, 3.455, 11.305], [8.304, 3.239, 18.593], [1.719, 2.118, 15.142]]}, "run_times": ["melt and quench of 2 cells with the learned potential PET-MAD, 64 runs (169 atoms): 2,035 to 5,130 s each on 4 vCPUs (AMD EPYC, Intel Xeon).", "r²SCAN relaxation, 128 runs (169 atoms): 124 to 1,449 s each on 16 vCPUs (AMD EPYC, Intel Xeon).", "HSE06 single point, 4 runs (169 atoms): 440 to 736 s each on 16 vCPUs (AMD EPYC, Intel Xeon)."]}